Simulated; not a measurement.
{"material": "amorphous Sb₅₇Se₄₃", "family": "selector and phase-change alloys", "design": {"base": "Sb", "second": "Se", "second_percent": 43, "third": null, "third_percent": 0, "fourth": null, "fourth_percent": 0}, "nominal_atomic_percent": {"Sb": 57.0, "Se": 43.0}, "method": "One cell of this glass, which learned potentials quenched from the melt and DFT then relaxed. One cell's values scatter about the glass's. The melts were cooled under a load, which was chosen to bring six trial glasses near their measured densities. So fast a quench leaves more disorder than a real glass has, and the composition may really crystallise or unmix. VASP then calculated the cells in r²SCAN+rVV10 at one k-point, without spin. A learned potential proposes how the ions follow a strain or a field, and directions in which it slides are pinned. That can leave one cell's modulus a fifth too high. The moduli are Voigt's averages, an upper bound. Neighbours are counted within 0.4 Å of the sum of their covalent radii but not across four-membered rings, and their means are over the atoms. The mean bond length averages each kind of bond's median. The formation energy is from the elements' crystals and molecules, with no correction. The electrons' responses are plain r²SCAN's. The spectrum is of independent electrons on a finer mesh, with the empty bands raised by HSE06's shift. Tauc's line is fitted where α is 100,000 to 400,000 per cm. The index is at 1550 nm, from that spectrum alone. The index leaves out the defects' absorption, below the Tauc gap or under 0.25 eV in r²SCAN. A nearly gapless cell's index can be a fifth from the others'.", "check_against_measurements": {"summary": "Against measurements on chalcogenide films and glasses, this method's mean error, and its root-mean-square error in a change, were: density 3% low and 4% (32 cases, and 1 with no value); Young's modulus 14% low and 20% (32 cases); index 7% high and 11% (18 cases); dielectric constant κ 4% high and 24% (8 cases, and 2 with no value); Tauc gap 22% low and 29% (27 cases). Over amorphous materials of all sorts, they were 1% high and 2% for 50 bond lengths, and 1% high and 13% for 53 coordination numbers. Between like materials the Tauc gap did no better than predicting no change. There were too few cases to judge dielectric constant κ. No formation energy or thermal conductivity was compared.", "properties": {"density": {"bar": "met", "least_change_taken_as_resolved": "10%"}, "Young's modulus": {"bar": "missed, with an error in a change of 20%, against a bar of 13% and 44% for predicting no change", "least_change_taken_as_resolved": "22%"}, "refractive index": {"bar": "missed, with an error in a change of 11%, against a bar of 3.5% and 22% for predicting no change", "least_change_taken_as_resolved": "13%"}, "mean bond length": {"bar": "missed, with an error in a change of 2.7% among films, against a bar of 2% and 22% for predicting no change", "least_change_taken_as_resolved": "4%"}, "mean coordination number": {"bar": "missed, with an error in a change of 13% (15% among films), against a bar of 10% and 69% for predicting no change", "least_change_taken_as_resolved": "17%"}}, "failed": {"Tauc gap, between like materials": "an error in a change of 29%, against a bar of 9% and 24% for predicting no change"}}, "atoms_in_the_cell": {"Sb": 56, "Se": 42}, "density_g_per_cm3": 5.687, "youngs_modulus_gpa": 26.809, "mean_coordination": 2.776, "mean_bond_length_angstrom": 2.75, "formation_energy_ev_per_atom": -0.081, "bulk_modulus_gpa": 21.238, "shear_modulus_gpa": 10.394, "failures": [], "structure_from_the_learned_potential": {"cubic_cell_side_angstrom": 14.245, "positions_angstrom": {"Sb": [[9.22, 5.547, 1.927], [5.516, 2.729, 6.729], [4.412, 7.888, 3.336], [12.772, 4.987, 12.538], [3.429, 11.405, 6.963], [9.401, 13.034, 5.575], [6.407, 11.262, 0.74], [6.366, 4.728, 4.638], [5.349, 13.291, 3.585], [3.102, 1.369, 11.546], [12.64, 13.773, 4.338], [1.737, 9.229, 1.015], [10.302, 10.06, 10.509], [11.428, 7.443, 2.167], [6.546, 12.368, 11.31], [9.46, 6.74, 12.349], [10.959, 3.05, 10.554], [13.416, 0.448, 1.704], [0.975, 12.949, 12.577], [4.721, 6.591, 11.204], [13.015, 0.652, 12.691], [11.059, 11.047, 2.76], [2.896, 10.255, 12.724], [7.648, 6.073, 8.913], [2.47, 6.593, 7.539], [12.073, 4.402, 8.275], [0.254, 9.307, 4.266], [9.336, 9.742, 7.792], [12.903, 3.283, 2.653], [0.911, 4.835, 1.606], [3.181, 3.721, 13.329], [2.66, 2.113, 3.241], [0.417, 6.237, 4.079], [10.595, 13.899, 1.029], [5.056, 8.388, 13.53], [9.665, 1.815, 13.539], [1.194, 2.629, 9.819], [7.5, 12.04, 7.619], [6.872, 1.619, 0.303], [5.233, 9.784, 8.59], [8.003, 8.43, 5.181], [13.07, 10.909, 12.709], [7.72, 2.499, 3.214], [13.972, 8.808, 9.399], [5.871, 7.495, 6.902], [11.616, 8.977, 4.797], [2.089, 1.046, 7.546], [1.505, 13.065, 1.188], [3.735, 13.447, 9.027], [14.223, 13.275, 7.717], [11.042, 2.659, 6.162], [8.745, 1.465, 9.235], [5.533, 2.546, 10.438], [13.684, 6.946, 0.33], [10.283, 6.661, 7.719], [11.126, 3.966, 0.463]], "Se": [[7.058, 0.575, 12.053], [7.768, 6.569, 0.035], [0.217, 3.177, 13.253], [4.75, 3.596, 2.78], [11.246, 11.071, 6.634], [7.055, 0.595, 4.917], [8.042, 3.31, 7.405], [6.896, 8.23, 2.787], [10.258, 1.737, 3.349], [3.197, 1.013, 0.996], [8.815, 4.432, 11.33], [3.322, 8.53, 9.828], [10.665, 0.551, 7.68], [3.332, 0.097, 4.801], [0.451, 8.715, 11.924], [1.429, 11.591, 9.067], [4.329, 4.204, 8.593], [0.406, 12.284, 5.153], [12.239, 5.375, 4.425], [8.873, 12.659, 9.889], [7.668, 13.599, 1.371], [12.491, 11.388, 10.098], [0.316, 6.214, 8.934], [11.073, 12.951, 12.811], [8.963, 5.979, 5.309], [10.322, 9.443, 0.854], [2.377, 5.657, 11.777], [5.727, 4.151, 12.64], [5.688, 11.354, 5.291], [3.493, 10.283, 2.713], [11.624, 7.675, 10.127], [13.358, 0.987, 10.062], [3.91, 6.794, 0.99], [7.805, 8.046, 10.751], [6.007, 0.387, 8.321], [13.445, 1.73, 5.593], [8.642, 11.327, 3.679], [13.929, 10.796, 1.455], [4.508, 12.345, 13.627], [7.966, 10.926, 12.944], [1.857, 4.815, 5.627], [1.606, 8.877, 6.492]]}}, "structure_relaxed_by_dft": {"cubic_cell_side_angstrom": 14.357, "positions_angstrom": {"Sb": [[9.49, 5.549, 1.931], [5.626, 2.785, 6.809], [4.385, 7.877, 3.316], [12.896, 4.915, 12.719], [3.438, 11.443, 7.057], [9.318, 13.154, 5.566], [6.357, 11.294, 0.81], [6.481, 4.867, 4.706], [5.22, 13.273, 3.609], [3.463, 1.369, 11.734], [12.657, 13.69, 4.233], [1.764, 9.199, 0.969], [10.204, 10.111, 10.548], [11.636, 7.49, 2.178], [6.489, 12.351, 11.513], [9.741, 6.866, 12.437], [11.4, 3.317, 10.332], [13.47, 0.413, 1.622], [0.855, 13.094, 12.774], [4.73, 6.753, 11.31], [13.065, 0.781, 12.663], [11.026, 11.104, 2.658], [2.938, 10.331, 12.854], [7.884, 6.23, 8.934], [2.083, 6.488, 7.659], [12.554, 4.69, 8.029], [0.14, 9.635, 4.288], [9.386, 9.844, 7.775], [13.057, 3.235, 2.699], [0.953, 4.768, 1.664], [3.509, 3.735, 13.484], [2.635, 2.034, 3.333], [0.465, 6.285, 4.094], [10.569, 13.946, 0.812], [5.139, 8.492, 13.696], [9.636, 1.821, 13.557], [1.687, 2.783, 9.988], [7.514, 12.09, 7.708], [6.836, 1.532, 0.168], [5.211, 9.898, 8.79], [7.906, 8.565, 5.25], [13.072, 11.038, 12.953], [7.557, 2.553, 3.34], [14.046, 9.535, 9.491], [5.887, 7.623, 7.142], [11.66, 9.188, 4.804], [2.231, 1.135, 7.604], [1.449, 13.121, 1.28], [3.916, 13.639, 8.983], [0.05, 13.584, 8.09], [11.109, 2.461, 6.165], [9.04, 1.767, 9.328], [5.822, 2.629, 10.548], [13.848, 6.871, 0.325], [10.57, 6.914, 7.767], [11.263, 3.833, 0.484]], "Se": [[7.248, 0.45, 12.143], [8.035, 6.506, 0.036], [0.311, 3.057, 13.094], [4.772, 3.466, 2.973], [11.3, 11.22, 6.647], [6.915, 0.535, 4.966], [8.216, 3.346, 7.4], [6.85, 8.286, 2.808], [10.196, 1.856, 3.792], [3.06, 0.965, 1.029], [9.245, 4.638, 11.168], [3.262, 8.586, 9.995], [10.648, 0.401, 7.741], [3.154, 14.276, 4.809], [0.325, 8.932, 11.945], [1.46, 11.742, 9.366], [4.489, 4.217, 8.76], [0.367, 12.23, 4.959], [12.36, 5.446, 4.344], [8.745, 12.697, 9.989], [7.618, 13.692, 1.398], [12.467, 11.57, 10.22], [0.062, 6.042, 9.303], [11.013, 13.053, 12.785], [8.967, 6.177, 5.316], [10.346, 9.399, 0.832], [2.48, 5.674, 11.998], [5.981, 4.275, 12.721], [5.562, 11.349, 5.315], [3.459, 10.284, 2.687], [11.67, 7.86, 10.092], [13.838, 1.139, 10.009], [3.94, 6.811, 0.936], [7.919, 8.092, 10.881], [6.158, 0.483, 8.425], [13.496, 1.43, 5.614], [8.646, 11.436, 3.649], [14.006, 10.725, 1.381], [4.478, 12.441, 13.797], [7.935, 10.926, 13.112], [1.686, 4.731, 5.748], [1.482, 8.78, 6.52]]}}, "run_times": ["melt and quench on a learned NEP in LAMMPS, and an anneal on PET-MAD-S 1.6, 6 runs (98 to 102 atoms): 1,080 to 1,326 s each on 4 vCPUs (AMD EPYC).", "r²SCAN+rVV10 relaxation in VASP, 6 runs (98 to 102 atoms): 431 to 912 s each on 16 vCPUs (AMD EPYC, Intel Xeon).", "r²SCAN response to a field in VASP, 3 runs (98 to 102 atoms): 1,138 to 4,802 s each on 16 vCPUs (AMD EPYC, Intel Xeon).", "r²SCAN+rVV10 force constants in VASP, 2 runs (98 to 102 atoms): 400 to 585 s each on 16 vCPUs (AMD EPYC, Intel Xeon).", "r²SCAN+rVV10 elastic constants in VASP, 5 runs (98 to 102 atoms): 601 to 1,098 s each on 16 vCPUs (AMD EPYC, Intel Xeon).", "HSE06 levels in VASP, 4 runs (98 to 102 atoms): 137 to 246 s each on 16 vCPUs (AMD EPYC, Intel Xeon).", "r²SCAN optical spectrum in VASP, 4 runs (98 to 102 atoms): 385 to 674 s each on 16 vCPUs (AMD EPYC, Intel Xeon).", "r²SCAN+rVV10 elastic constants in VASP, with no result: 808 s on 16 vCPUs (Intel Xeon).", "r²SCAN response to a field in VASP, with no result: 8,753 s on 16 vCPUs (AMD EPYC)."]}